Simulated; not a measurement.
{"formula": "NbW2Te2Se4", "space_group": "P3m1", "property": "magnetic moments under pressure", "method": {"name": "r²SCAN+rVV10, from cells of slightly less and more volume with the shape and atoms relaxed, at 0 K", "program": "dft", "known_error": "In our tests of r²SCAN on three strongly magnetic metals, the net moment's fall with pressure was within 12% of the measured one in two of them, but three times too small in YFe₂, and in 29 crystals whose d ln m/d ln V was 1 or more, another meta-GGA found no magnetic order in half, and typically differed by a factor of two in the rest."}, "notes": ["Its molecules, chains or layers are only weakly bound to one another, so the modulus, and any slope per GPa, is rough.", "The values leave out spin–orbit coupling.", "The remaining notes are on the crystal's structure and ground state.", "r²SCAN+rVV10 can give a metal moments that are too large, or that the real one lacks, and can choose the wrong order."], "caution": "Some of these results are doubtful; see the notes after them.", "structure": {"cell": {"a": 3.378, "c": 21.176}, "sites": [["Nb", "1a", 0, 0, 0], ["W", "1a", 0, 0, 0.3606], ["W", "1b", "1/3", "2/3", 0.6679], ["Te", "1b", "1/3", "2/3", 0.0938], ["Te", "1b", "1/3", "2/3", 0.9063], ["Se", "1a", 0, 0, 0.5905], ["Se", "1a", 0, 0, 0.7453], ["Se", "1b", "1/3", "2/3", 0.2832], ["Se", "1b", "1/3", "2/3", 0.438]], "relaxed_in": "r²SCAN+rVV10", "starting_structure": "a calculated one from the Alexandria database"}, "values": {"log_moment_slope_with_log_volume": 0.01, "hydrostatic_bulk_modulus_GPa": 33.4}, "ground_state": {"method": "r²SCAN+rVV10", "program": "dft", "energy_above_hull_meV_per_atom": 77, "magnetic_order": "ferromagnetic", "kind_of_order_is_decided_in_this_method": false}, "notes_on_the_results": {"notes": ["With 2% less and more volume (steps of 0.02 in ln V), and the shape and atoms relaxed, in the same magnetic order, the pressure changes by +0.77 and −0.57 GPa, which is a bulk modulus of 33.4 GPa. Each 1% of volume changes a by 0.13% and c by 0.74%.", "The integral of the spin density's size, which is 0.10 μB per atom, changes by −0.07% when squeezed and by −0.03% when stretched, so d ln m/d ln V is 0.01. The net moment changes by −0.001 and 0.000 μB per formula unit.", "Its elastic constants didn't settle whether the structure is mechanically stable, and these results are for it with its symmetry kept.", "The remaining notes are on the crystal's structure and ground state.", "The magnetic order is undecided, since the lowest states are too close to rank with confidence."]}, "run_times": {"this_property": ["r²SCAN+rVV10 relaxation in a fixed cell, 5 runs (9 atoms, 450 k-points, spin-polarised): from 29 s (1 step) to 85 s (4 steps) on 16 vCPUs (Intel Xeon), summing to 5.3 min."]}}